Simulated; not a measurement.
{"formula": "CsMo2O2(PO4)(P2O7)", "space_group": "P2_1", "property": "relaxed structure and formation energy", "method": {"name": "r²SCAN+U (U = 2.7 eV on Mo)", "program": "dft", "known_error": "On oxides and halides with a U in our tests, it missed measured formation enthalpies by 0.03 eV per atom and volumes by 1% on average. Its competing phases and elements may have used any of our builds. Put on one zero, their energies agreed within 0.13 meV per atom in nine of ten, but about one magnetic run in fifty ended in another state."}, "notes": ["A learned potential took the relaxation's first steps, and DFT finished it. No distortion of lower symmetry was looked for, except any that an order of spins or orbitals brings, so the crystal may be unstable against one.", "The hull is built from a list of measured and predicted phases of these elements, in the same method. Most of those were relaxed by a learned potential and then loosely by DFT, which in a few left the potential's cell as it was.", "The energies of the metals with a U, and of O₂, F₂ and Cl₂, each have a shift that is fitted to measured formation enthalpies.", "A label such as Cs1 counts that element's sites, in the structure's order.", "The formation energy is relative to bcc Cs, Mo's fitted energy, black P (measured enthalpies usually start from red P or else from white P, which lies higher) and O₂'s fitted energy.", "The gap in r²SCAN+U may be too narrow, but a U on Mo or W can also open a gap in a crystal that is really a metal.", "r²SCAN+U can choose the wrong magnetic order, or give one to a crystal that really has none.", "A U can give moments to a compound with one d electron that really has none, as it does the metal SrVO₃, and VO₂, whose ions really pair."], "caution": "Some of these results are doubtful; see the notes after them.", "values": {"formation_energy_eV_per_atom": -2.348, "energy_above_hull_meV_per_atom": 0, "band_gap_eV": 2.32, "gap_is_direct": false, "least_direct_gap_eV": 2.4, "density_g_per_cm3": 3.47, "volume_Å3_per_atom": 15.74, "magnetic_order": "ferrimagnetic", "kind_of_order_is_decided_in_this_method": false, "net_moment_μB_per_formula_unit": 0.0, "dimensions_of_bonding": 3, "is_polar": true, "nearest_neighbours_Å": {"P–O": 1.5, "Mo–O": 1.66, "Cs–O": 2.93}, "neighbours": {"Cs1": "12 O at 2.93 to 3.95 Å and 1 Mo at 3.95 Å [4 more O at 4.17 to 4.23 Å]", "Cs2": "12 O at 3.07 to 3.63 Å [3 more O at 3.95 to 4.01 Å]", "Mo1, Mo2, Mo3 and Mo4": "6 O (1 at 1.66 to 1.67 and 5 at 1.98 to 2.25 Å) [MoO₆ octahedron, uneven bonds, angles 79 to 102°]", "P1, P2, P3, P4, P5 and P6": "4 O at 1.50 to 1.62 Å", "O1": "2 P at 1.60 and 1.61 Å (131° apart) and 1 Cs at 3.63 Å", "O2, O3, O4, O20, O23, O24 and O25": "1 P at 1.50 to 1.54 Å, 1 Mo at 1.98 to 2.21 Å (P–O–Mo 142 to 163°) and 1 Cs at 3.20 to 3.48 Å", "O5 and O15": "1 Mo at 1.66 to 1.67 Å and 1 Cs at 2.93 to 3.10 Å", "O6, O9, O13, O19 and O21": "1 P at 1.50 to 1.53 Å and 1 Mo at 2.02 to 2.05 Å (P–O–Mo 130 to 159°)", "O7, O8, O11, O14, O16 and O17": "1 P at 1.51 to 1.53 Å, 1 Mo at 2.01 to 2.25 Å (P–O–Mo 137 to 150°) and 1 Cs at 3.06 to 3.31 Å", "O10": "1 P at 1.54 Å, 1 Mo at 2.02 Å (P–O–Mo 141°) and 2 Cs at 3.14 and 3.24 Å", "O12": "1 Mo at 1.67 Å and 2 Cs at 3.54 and 3.64 Å", "O18": "1 P at 1.52 Å, 1 Mo at 2.06 Å (P–O–Mo 157°) and 2 Cs at 3.46 and 3.82 Å", "O22": "1 Mo at 1.66 Å and 1 Cs at 3.47 Å", "O26": "2 P at 1.61 and 1.62 Å (130° apart) and 2 Cs at 3.95 and 4.01 Å"}, "shortest_distances_of_other_pairs_Å": {"Cs–P": 3.54}, "lowest_mixture_of_other_formulas": [{"formula": "CsMoO(P2O7)", "space_group": "P2_1/c", "share_of_atoms": 0.632, "formation_energy_eV_per_atom": -2.398, "structure_is_from": "the Materials Project"}, {"formula": "MoO(PO4)", "space_group": "P4/n", "share_of_atoms": 0.368, "formation_energy_eV_per_atom": -2.251, "structure_is_from": "the Materials Project"}], "energy_above_that_mixture_meV_per_atom": -4}, "structure": {"cell": {"a": 6.411, "b": 19.713, "c": 9.888, "beta": 106.81}, "sites": [["Cs", "2a", 0.2178, -0.0001, 0.1301], ["Cs", "2a", 0.23, 0.1721, 0.5032], ["Mo", "2a", 0.0611, 0.7917, 0.8918], ["Mo", "2a", 0.1441, 0.502, 0.5733], ["Mo", "2a", 0.3575, 0.8307, 0.446], ["Mo", "2a", 0.44, 0.548, 0.1305], ["P", "2a", 0.0106, 0.0811, 0.7768], ["P", "2a", 0.0974, 0.3463, 0.4556], ["P", "2a", 0.2412, 0.7029, 0.209], ["P", "2a", 0.2615, 0.6345, 0.8077], ["P", "2a", 0.4016, 0.9902, 0.5313], ["P", "2a", 0.4838, 0.2569, 0.2007], ["O", "2a", 0.0288, 0.6611, 0.2161], ["O", "2a", 0.0442, 0.5618, 0.3763], ["O", "2a", 0.0504, 0.3099, 0.3142], ["O", "2a", 0.0583, 0.8182, 0.4662], ["O", "2a", 0.0662, 0.8716, 0.9463], ["O", "2a", 0.0778, 0.4234, 0.4354], ["O", "2a", 0.0913, 0.6837, 0.8252], ["O", "2a", 0.1243, 0.546, 0.1394], ["O", "2a", 0.1634, 0.7535, 0.0918], ["O", "2a", 0.1744, 0.0112, 0.4376], ["O", "2a", 0.1851, 0.597, 0.6666], ["O", "2a", 0.2081, 0.4578, 0.7232], ["O", "2a", 0.2451, 0.2636, 0.1167], ["O", "2a", 0.2499, 0.0734, 0.8605], ["O", "2a", 0.281, 0.8744, 0.2953], ["O", "2a", 0.3246, 0.7367, 0.3531], ["O", "2a", 0.3253, 0.3254, 0.5459], ["O", "2a", 0.3387, 0.5831, 0.9258], ["O", "2a", 0.3732, 0.7906, 0.8782], ["O", "2a", 0.4062, 0.6526, 0.1871], ["O", "2a", 0.4153, 0.9154, 0.5721], ["O", "2a", 0.4419, 0.4677, 0.0792], ["O", "2a", 0.4484, 0.5096, 0.5589], ["O", "2a", 0.4576, 0.0354, 0.6617], ["O", "2a", 0.4659, 0.7761, 0.6455], ["O", "2a", 0.4747, 0.6759, 0.8027]], "relaxed_in": "r²SCAN+U (U = 2.7 eV on Mo)", "before_relaxation": {"source": "a calculated one from the Materials Project", "space_group": "P2_1", "cell": {"a": 6.382, "b": 19.622, "c": 9.844, "beta": 106.86}, "sites": [["Cs", "2a", 0.2171, 0, 0.1312], ["Cs", "2a", 0.2316, 0.1717, 0.5031], ["Mo", "2a", 0.0624, 0.7923, 0.8916], ["Mo", "2a", 0.1456, 0.5026, 0.573], ["Mo", "2a", 0.357, 0.8303, 0.4447], ["Mo", "2a", 0.4395, 0.5474, 0.1289], ["P", "2a", 0.0108, 0.0808, 0.7778], ["P", "2a", 0.0973, 0.3466, 0.4561], ["P", "2a", 0.2413, 0.7027, 0.2077], ["P", "2a", 0.2618, 0.6348, 0.8073], ["P", "2a", 0.4007, 0.9899, 0.532], ["P", "2a", 0.483, 0.2572, 0.2011], ["O", "2a", 0.0282, 0.6607, 0.2137], ["O", "2a", 0.045, 0.5619, 0.3758], ["O", "2a", 0.0479, 0.3102, 0.3144], ["O", "2a", 0.0577, 0.8188, 0.4648], ["O", "2a", 0.0669, 0.8724, 0.9462], ["O", "2a", 0.0792, 0.4237, 0.4359], ["O", "2a", 0.0914, 0.6842, 0.8243], ["O", "2a", 0.1247, 0.5455, 0.139], ["O", "2a", 0.1644, 0.7534, 0.0904], ["O", "2a", 0.1731, 0.011, 0.4386], ["O", "2a", 0.1866, 0.5975, 0.6656], ["O", "2a", 0.2113, 0.4585, 0.7237], ["O", "2a", 0.2439, 0.2643, 0.1179], ["O", "2a", 0.2503, 0.0727, 0.8612], ["O", "2a", 0.281, 0.8739, 0.2934], ["O", "2a", 0.3231, 0.7364, 0.3522], ["O", "2a", 0.3256, 0.3253, 0.5458], ["O", "2a", 0.3374, 0.5832, 0.9252], ["O", "2a", 0.374, 0.791, 0.8778], ["O", "2a", 0.4065, 0.6521, 0.1866], ["O", "2a", 0.4144, 0.9148, 0.5712], ["O", "2a", 0.441, 0.467, 0.0768], ["O", "2a", 0.4493, 0.5099, 0.5577], ["O", "2a", 0.457, 0.0344, 0.6636], ["O", "2a", 0.4648, 0.7758, 0.6445], ["O", "2a", 0.476, 0.6762, 0.804]]}}, "notes_on_the_results": {"notes": ["Through its 6 O, each Mo shares corners with 5 P. Through their 4 O, P1, P3, P4 and P6 each share corners with 3 Mo and 1 P (P–O–P 130 to 131°). Through their 4 O, P2 and P5 each share corners with 4 Mo. That count leaves out Cs.", "Another structure of this formula, one from the Materials Project in space group P2/c, lies 2 meV per atom above the crystal, which counts as a tie, and its volume is about 4% smaller.", "The relaxed crystal is itself among the listed phases, one from the Materials Project, and the Materials Project or the COD lists a sample in its space group.", "The magnetic order is undecided, since the lowest states are too close to rank with confidence. Its opposed Mo moments are equal, as in an antiferromagnet, and it counts as ferrimagnetic only because no symmetry relates their sites.", "Occupations of the d shells' natural orbitals, out of 1 for each spin, with U = 2.7 eV on Mo: Mo1, majority 0.97, 0.41, 0.37 × 2, 0.30 and minority 0.38, 0.31 × 2, 0.29, 0.16; Mo2, majority 0.98, 0.41, 0.37, 0.36, 0.32 and minority 0.38, 0.31 × 2, 0.30, 0.16; Mo3, majority 0.97, 0.41, 0.37, 0.36, 0.32 and minority 0.38, 0.31 × 2, 0.29, 0.16; Mo4, majority 0.97, 0.42, 0.38 × 2, 0.30 and minority 0.39, 0.32, 0.31, 0.30, 0.16.", "The electrons with a U may settle in several states, and this is the lowest that a search found in this cell.", "The band gap runs from the top of the valence bands at the zone-boundary point k = (0, 0, 0.5) in the spin of the positive moments to the bottom of the conduction bands at the zone-boundary point k = (0.5, 0, −0.5) in the other. The least direct gap within one spin lies at the zone-boundary point k = (0, 0, 0.5). Here k is in the reciprocal axes of the conventional cell."]}, "run_times": {"relaxation_and_ground_state": ["The learned potential PET-MAD, first guess at the structure, which DFT may not use (76 atoms): 42 s on 4 vCPUs (AMD EPYC).", "r²SCAN+U single point, 66 runs: from 12 s (76 atoms, 6 k-points, spin-polarised, light settings) to 16 min (152 atoms, 24 k-points, spin-polarised) on 16 vCPUs, summing to 1.9 h.", "r²SCAN+U search for the lowest filling of the orbitals, 2 runs (76 atoms, 6 k-points, spin-polarised, light settings): 95 s to 7.1 min each on 16 vCPUs (Intel Xeon).", "r²SCAN+U relaxation (76 atoms, 10 k-points, spin-polarised, 8 steps): 6.4 min on 16 vCPUs (Intel Xeon).", "r²SCAN+U single point with band energies, 2 runs (76 atoms, 48 k-points, spin-polarised): 3.5 min (bands at 20 k-points) and 12 min (bands at 35 k-points) on 16 vCPUs (Intel Xeon).", "Together these used 38 vCPU-hours."]}}